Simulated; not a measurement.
{"formula": "Mn3VCl8", "space_group": "R-3m", "property": "electric field gradients and quadrupole couplings", "method": {"name": "r²SCAN+U+rVV10 (U = 1.7 eV on Mn and 1 eV on V)", "program": "dft", "known_error": "In our tests on 74 crystals, none a known magnet or with a U, 83 quadrupole couplings lay typically 10% from the measured ones, but small ones can be far off, and in four salts with nearly degenerate d orbitals Fe's Mössbauer splittings were mostly 1.6 to 3 times too large."}, "notes": ["The gradients are for atoms at rest. Vzz is the tensor's principal value of largest size. A coupling is the size of eQVzz/h, for the isotope's tabulated quadrupole moment Q (Stone, IAEA, INDC(NDS)-0833, 2021). A site's number counts its element's sites in the structure's order.", "The gradients are those of the magnetic state, whose order, uneven filling of the orbitals or slight distortion can give a site a gradient or an asymmetry that the structure's symmetry forbids. Where it makes a site's atoms differ, the largest is given. An NQR line leaves out the hyperfine field of that order, which would split it.", "The remaining notes are on the crystal's structure and ground state.", "In our tests on five chlorides and bromides, the gap in r²SCAN with a U was up to 1.5 eV too narrow.", "r²SCAN+U+rVV10 can choose the wrong magnetic order, or give one to a crystal that really has none."], "caution": "The crystal's structure or ground state is in some doubt; see the notes after the results.", "values": {"sites": {"Mn": {"Vzz_1e21_V_per_m2": 0.81, "asymmetry": 0.14, "isotope": "55Mn", "quadrupole_coupling_size_MHz": 6.43, "highest_NQR_line_MHz": 1.92}, "V": {"Vzz_1e21_V_per_m2": -0.006, "asymmetry": 0.0, "isotope": "51V", "quadrupole_coupling_size_MHz": 0.0073, "highest_NQR_line_MHz": 0.0016}, "Cl1": {"Vzz_1e21_V_per_m2": -1.96, "asymmetry": 0.0, "Vzz_axis": "along c", "isotope": "35Cl", "quadrupole_coupling_size_MHz": 3.88, "highest_NQR_line_MHz": 1.94}, "Cl2": {"Vzz_1e21_V_per_m2": -2.24, "asymmetry": 0.51, "Vzz_axis": "at 63° to its shortest bond (to V)", "isotope": "35Cl", "quadrupole_coupling_size_MHz": 4.43, "highest_NQR_line_MHz": 2.31}}}, "structure": {"cell": {"a": 7.32, "c": 17.476}, "sites": [["Mn", "9d", 0.5, 0, 0.5], ["V", "3b", 0, 0, 0.5], ["Cl", "6c", 0, 0, 0.2465], ["Cl", "18h", 0.1642, 0.8358, 0.5796]], "relaxed_in": "r²SCAN+U+rVV10 (U = 1.7 eV on Mn and 1 eV on V)", "starting_structure": "a calculated one from the Alexandria database"}, "ground_state": {"method": "r²SCAN+U+rVV10", "program": "dft", "energy_above_hull_meV_per_atom": 0, "magnetic_order": "antiferromagnetic", "kind_of_order_is_decided_in_this_method": false}, "notes_on_the_results": {"notes": ["By Löwdin's projections, Cl1's p orbital along the axis of Vzz holds 1.89 electrons, and the two across it 1.86 each on average; Cl2's p orbital along the axis of Vzz holds 1.89 electrons, and the two across it 1.85 each on average. These counts move charge from anions to cations, so they compare only between sites with like neighbours, and to about 0.03 electron. In our tests an imbalance of under 0.2 electron followed the gradient poorly.", "The remaining notes are on the crystal's structure and ground state.", "The magnetic order is undecided, since the lowest states are too close to rank with confidence.", "The gap depends on the order: in r²SCAN+U+rVV10 and on the same k-points, another state, with a net moment of 12.0 μB per formula unit, has a gap that is 0.10 eV narrower."]}, "run_times": {"this_property": ["r²SCAN+U+rVV10 single point with electric field gradients (24 atoms, 98 k-points, spin-polarised): 39 s on 16 vCPUs (Intel Xeon).", "r²SCAN+U+rVV10 single point (24 atoms, 98 k-points, spin-polarised): 53 s on 16 vCPUs (Intel Xeon).", "Together these used 25 vCPU-minutes."]}}